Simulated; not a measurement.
{"formula": "C14H30N8O4Pt", "space_group": "P-1", "property": "band gap", "method": {"name": "HSE06, without phonons or spin–orbit coupling, but for the values that name the coupling", "program": "dft", "known_error": ""}, "notes": ["If this gap lies between the filled and the empty d levels of Pt, excitations within that shell can absorb light far below it.", "The change that spin–orbit coupling makes to the gap is from HSE06 made self-consistent with it.", "Coordinates of k are in the reciprocal axes of the conventional cell."], "values": {"band_gap_eV": 3.55, "gap_type": "indirect", "valence_top_at": "zone-boundary point k = (0.5, −0.5, 0.5)", "conduction_bottom_at": "zone-boundary point k = (0, 0, 0.5)", "least_direct_gap_eV": 3.62, "least_direct_gap_at": "zone-boundary point k = (0, 0, 0.5)", "band_gap_with_spin_orbit_eV": 3.48, "least_direct_gap_with_spin_orbit_eV": 3.53}, "structure": {"cell": {"a": 6.872, "b": 7.337, "c": 9.814, "alpha": 109.59, "beta": 99.74, "gamma": 97.18}, "sites": [["Pt", "1a", 0, 0, 0], ["C", "2i", 0.1528, 0.4079, 0.6973], ["C", "2i", 0.157, 0.742, 0.74], ["C", "2i", 0.2356, 0.7232, 0.6103], ["C", "2i", 0.2609, 0.1925, 0.4836], ["C", "2i", 0.2679, 0.5447, 0.5304], ["C", "2i", 0.3707, 0.3094, 0.1022], ["C", "2i", 0.3765, 0.8044, 0.1827], ["O", "2i", 0.1117, 0.2559, 0.7284], ["O", "2i", 0.2965, 0.7525, 0.2917], ["N", "2i", 0.1188, 0.9124, 0.8204], ["N", "2i", 0.1184, 0.582, 0.7784], ["N", "2i", 0.1539, 0.2777, 0.0371], ["N", "2i", 0.2325, 0.3868, 0.5728], ["H", "2i", 0.0851, 0.3756, 0.1058], ["H", "2i", 0.147, 1.0172, 0.7762], ["H", "2i", 0.1353, 0.2987, 0.9377], ["H", "2i", 0.1272, 0.0822, 0.4639], ["H", "2i", 0.1536, 0.7587, 0.2762], ["H", "2i", 0.2641, 0.8462, 0.5743], ["H", "2i", 0.2831, 0.1958, 0.3773], ["H", "2i", 0.2971, 0.7083, 0.0694], ["H", "2i", 0.3206, 0.5193, 0.4289], ["H", "2i", 0.3698, 0.9569, 0.193], ["H", "2i", 0.3921, 0.1538, 0.539], ["H", "2i", 0.3919, 0.3137, 0.2158], ["H", "2i", 0.4333, 0.1876, 0.0388], ["H", "2i", 0.4512, 0.4478, 0.1031], ["H", "2i", 0.4658, 0.2101, 0.8009]], "relaxed_in": "r²SCAN+rVV10", "starting_structure": "a measured one from the Crystallography Open Database"}, "ground_state": {"method": "r²SCAN+rVV10", "program": "dft", "energy_above_hull_meV_per_atom": 138, "band_gap_eV": 2.64, "band_gap_with_spin_orbit_eV": 2.56, "magnetic_order": "none"}, "notes_on_the_results": {"notes": ["The remaining notes are on the crystal's structure and ground state.", "Its volume ends 6% smaller than in the measured structure from which it began. The calculation leaves out thermal and zero-point expansion."]}, "run_times": {"this_property": ["HSE06 single point with band energies (57 atoms, 30 k-points, bands at 7 k-points): 48 s on 32 vCPUs (Intel Xeon).", "HSE06 single point with band energies (57 atoms, 12 k-points, bands at 2 k-points): 14 s on 16 vCPUs (AMD EPYC).", "HSE06+SOC single point with band energies (57 atoms, 12 k-points, bands at 2 k-points): 2.0 min on 32 vCPUs (Intel Xeon).", "Together these used 95 vCPU-minutes."]}}